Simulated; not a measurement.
{"series": "Displacing Si, bonded to 4 Si, in Si (diamond structure)", "what_changes": "the kick's direction (indexed in cubic axes)", "about": "These values are gathered from the members' own records, and the series may have further members that aren't given here. A pair of members is compared in the methods that have both. The methods disagree on it if two put it in opposite orders, each by more than any stated margin, and it's otherwise too close to tell if one is within that margin. Signs are counted likewise. A percentage is null where the mean size is within the margin. Agreement between methods doesn't show that they're right.", "quantities": [{"quantity": "the threshold displacement energy for any lasting damage, in eV", "methods_and_checks": ["Molecular dynamics in r²SCAN, in VASP, from rest, in cells of about 140 to 200 atoms. The damage may be among any of the crystal's elements, and not only the struck one. In this crystal it's read from the last, warm frame, with no relaxation, so the thresholds may be too low. In tetrahedral semiconductors this method passed its check against measurements. It sets r²SCAN's least threshold for a vacancy and an interstitial, over 10 to 16 directions, against one study's least threshold for each atom, as measured by irradiation with electrons: Si in Si, 10.4 against 12.9 eV (−19%, Loferski and Rappaport, Phys. Rev. 111, 432 (1958)); Ge in Ge, 9.52 against 14.5 eV (−34%, Loferski and Rappaport, Phys. Rev. 111, 432 (1958)); C in diamond, 31.1 against 35 eV (−11%, Phys. Rev. B 14, 3690 (1976)); C in SiC (3C), 18 against 21 eV (−14%, Limoge, C. R. Physique 9, 370 (2008)); As in GaAs, 10.4 against 10 eV (+4%, Barry et al., IEEE Trans. Nucl. Sci. 37, 1726 (1990)); P in InP, 10.4 against 8 eV (+30%, Massarani and Bourgoin, Phys. Rev. B 34, 2470 (1986)); Ga in GaN, 23.7 against 19 eV (+25%, IEEE Trans. Nucl. Sci. (2002)). The median error is 19%, against a pass mark of 25%. Of the 13 pairs whose measured values differ by a factor of 1.5 or more, 11 are in the right order, against a mark of 80%, and the error in their log ratios is 32% of those ratios' size, against a mark of 50%. Our rule for an empty site was changed after InP's first results had been seen. That is 7 of the 14 atoms that were planned, and the rest were left out for their cost and their little use in chips. Indium in InP wasn't among them, as its two measurements disagree (3 to 4 eV, and 6.7), but our 10.4 eV is at least 55% over both, and with 6.7 the pairs' order would just miss its mark. Our damage may be among any element and has to last only a picosecond or less, whereas a measurement is put down to one element, and sees only defects that last far longer."], "members": [{"member": "about 3° off [1 0 0], 52° from pointing at a bonded neighbour", "r²SCAN": 15.0}, {"member": "about 3° off [1 1 1], 3° from pointing at a bonded neighbour", "r²SCAN": 12.5}, {"member": "about 3° off [−1 −1 −1], 69° from pointing at a bonded neighbour", "r²SCAN": 10.4}, {"member": "about 3° off [1 1 0], 37° from pointing at a bonded neighbour", "r²SCAN": 13.7}, {"member": "about 3° off [2 1 1], 22° from pointing at a bonded neighbour", "r²SCAN": 15.0}, {"member": "about 3° off [−2 −1 −1], 59° from pointing at a bonded neighbour", "r²SCAN": 11.4}, {"member": "about 3° off [2 1 0], 38° from pointing at a bonded neighbour", "r²SCAN": 16.4}, {"member": "about 3° off [3 1 1], 32° from pointing at a bonded neighbour", "note": "At 11.9 eV an atom ends 0.86 bonds from its own site, close to where that site would count as empty or not, so the threshold for a vacancy may rest on our choice of that limit. The damage at 11.9 eV lies in a narrow window, since the next stronger kick that was tried, 14.3 eV, left none. By the limit of 0.8 bonds that other crystals have, the kick of 11.9 eV would count as leaving a close vacancy and interstitial, and their threshold would be 11.4 eV, or 52% under the one given. That one rests on a limit of a whole bond, which this crystal has because its frames are warm.", "r²SCAN": 11.4}, {"member": "about 3° off [−3 −1 −1], 57° from pointing at a bonded neighbour", "r²SCAN": 21.6}, {"member": "about 3° off [2 2 1], 19° from pointing at a bonded neighbour", "r²SCAN": 15.0}, {"member": "random direction 1, along [0.69 1 −0.38], 54° from pointing at a bonded neighbour", "r²SCAN": 11.4}, {"member": "random direction 2, along [−1 0.19 0], 47° from pointing at a bonded neighbour", "r²SCAN": 21.6}, {"member": "random direction 3, along [−1 −0.48 0.9], 16° from pointing at a bonded neighbour", "r²SCAN": 13.7}, {"member": "random direction 4, along [−1 −0.52 −0.09], 43° from pointing at a bonded neighbour", "r²SCAN": 34.2}, {"member": "random direction 5, along [−1 −0.32 −0.49], 54° from pointing at a bonded neighbour", "r²SCAN": 15.0}, {"member": "random direction 6, along [−0.04 −0.73 1], 35° from pointing at a bonded neighbour", "r²SCAN": 26.0}, {"member": "random direction 7, along [−0.49 −1 −0.87], 56° from pointing at a bonded neighbour", "r²SCAN": 18.0}, {"member": "random direction 8, along [0.72 1 0.27], 24° from pointing at a bonded neighbour", "r²SCAN": 19.7}, {"member": "random direction 9, along [1 0.31 −0.38], 56° from pointing at a bonded neighbour", "r²SCAN": 16.4}, {"member": "random direction 10, along [1 0.47 0.85], 16° from pointing at a bonded neighbour", "r²SCAN": 13.7}, {"member": "random direction 11, along [0.29 0 −1], 44° from pointing at a bonded neighbour", "note": "At 24.8 eV the interstitial went so far that it ends nearer a periodic image of its vacancy than the vacancy itself.", "r²SCAN": 23.7}, {"member": "random direction 12, along [0.84 −0.49 −1], 15° from pointing at a bonded neighbour", "r²SCAN": 13.7}, {"member": "random direction 13, along [0.33 0.32 1], 30° from pointing at a bonded neighbour", "r²SCAN": 23.7}, {"member": "random direction 14, along [0.03 −1 0.37], 43° from pointing at a bonded neighbour", "r²SCAN": 15.0}, {"member": "random direction 15, along [0.78 0.26 1], 25° from pointing at a bonded neighbour", "r²SCAN": 19.7}, {"member": "random direction 16, along [−0.6 1 −0.49], 18° from pointing at a bonded neighbour", "r²SCAN": 13.7}, {"member": "random direction 17, along [0.83 −0.98 −1], 5° from pointing at a bonded neighbour", "r²SCAN": 13.7}, {"member": "random direction 18, along [−1 0.03 0.54], 40° from pointing at a bonded neighbour", "note": "The damage at 24.8 eV lies in a narrow window, since the next stronger kick that was tried, 29.7 eV, left none.", "r²SCAN": 23.7}, {"member": "random direction 19, along [−0.33 −0.95 −1], 49° from pointing at a bonded neighbour", "r²SCAN": 11.4}, {"member": "random direction 20, along [1 0.28 0.54], 26° from pointing at a bonded neighbour", "r²SCAN": 19.7}, {"member": "random direction 21, along [−0.17 −0.23 1], 39° from pointing at a bonded neighbour", "r²SCAN": 19.7}, {"member": "random direction 22, along [0.77 −1 0.16], 43° from pointing at a bonded neighbour", "r²SCAN": 13.7}, {"member": "random direction 23, along [−0.46 −1 −0.53], 60° from pointing at a bonded neighbour", "r²SCAN": 12.5}, {"member": "random direction 24, along [1 −0.62 0.12], 43° from pointing at a bonded neighbour", "r²SCAN": 16.4}]}, {"quantity": "the threshold displacement energy for a vacancy and an interstitial, in eV", "methods_and_checks": ["Molecular dynamics in r²SCAN, in VASP, from rest, in cells of about 140 to 200 atoms. The damage may be among any of the crystal's elements, and not only the struck one. In this crystal it's read from the last, warm frame, with no relaxation, so the thresholds may be too low. In tetrahedral semiconductors this method passed its check against measurements. It sets r²SCAN's least threshold for a vacancy and an interstitial, over 10 to 16 directions, against one study's least threshold for each atom, as measured by irradiation with electrons: Si in Si, 10.4 against 12.9 eV (−19%, Loferski and Rappaport, Phys. Rev. 111, 432 (1958)); Ge in Ge, 9.52 against 14.5 eV (−34%, Loferski and Rappaport, Phys. Rev. 111, 432 (1958)); C in diamond, 31.1 against 35 eV (−11%, Phys. Rev. B 14, 3690 (1976)); C in SiC (3C), 18 against 21 eV (−14%, Limoge, C. R. Physique 9, 370 (2008)); As in GaAs, 10.4 against 10 eV (+4%, Barry et al., IEEE Trans. Nucl. Sci. 37, 1726 (1990)); P in InP, 10.4 against 8 eV (+30%, Massarani and Bourgoin, Phys. Rev. B 34, 2470 (1986)); Ga in GaN, 23.7 against 19 eV (+25%, IEEE Trans. Nucl. Sci. (2002)). The median error is 19%, against a pass mark of 25%. Of the 13 pairs whose measured values differ by a factor of 1.5 or more, 11 are in the right order, against a mark of 80%, and the error in their log ratios is 32% of those ratios' size, against a mark of 50%. Our rule for an empty site was changed after InP's first results had been seen. That is 7 of the 14 atoms that were planned, and the rest were left out for their cost and their little use in chips. Indium in InP wasn't among them, as its two measurements disagree (3 to 4 eV, and 6.7), but our 10.4 eV is at least 55% over both, and with 6.7 the pairs' order would just miss its mark. Our damage may be among any element and has to last only a picosecond or less, whereas a measurement is put down to one element, and sees only defects that last far longer."], "members": [{"member": "about 3° off [1 0 0], 52° from pointing at a bonded neighbour", "r²SCAN": 16.4}, {"member": "about 3° off [1 1 1], 3° from pointing at a bonded neighbour", "r²SCAN": 12.5}, {"member": "about 3° off [−1 −1 −1], 69° from pointing at a bonded neighbour", "r²SCAN": 10.4}, {"member": "about 3° off [1 1 0], 37° from pointing at a bonded neighbour", "r²SCAN": 13.7}, {"member": "about 3° off [2 1 1], 22° from pointing at a bonded neighbour", "r²SCAN": 15.0}, {"member": "about 3° off [−2 −1 −1], 59° from pointing at a bonded neighbour", "r²SCAN": 11.4}, {"member": "about 3° off [2 1 0], 38° from pointing at a bonded neighbour", "r²SCAN": 16.4}, {"member": "about 3° off [3 1 1], 32° from pointing at a bonded neighbour", "note": "At 11.9 eV an atom ends 0.86 bonds from its own site, close to where that site would count as empty or not, so the threshold for a vacancy may rest on our choice of that limit. The damage at 11.9 eV lies in a narrow window, since the next stronger kick that was tried, 14.3 eV, left none. By the limit of 0.8 bonds that other crystals have, the kick of 11.9 eV would count as leaving a close vacancy and interstitial, and their threshold would be 11.4 eV, or 52% under the one given. That one rests on a limit of a whole bond, which this crystal has because its frames are warm.", "r²SCAN": 23.7}, {"member": "about 3° off [−3 −1 −1], 57° from pointing at a bonded neighbour", "r²SCAN": 21.6}, {"member": "about 3° off [2 2 1], 19° from pointing at a bonded neighbour", "r²SCAN": 15.0}, {"member": "random direction 1, along [0.69 1 −0.38], 54° from pointing at a bonded neighbour", "r²SCAN": 11.4}, {"member": "random direction 2, along [−1 0.19 0], 47° from pointing at a bonded neighbour", "r²SCAN": 21.6}, {"member": "random direction 3, along [−1 −0.48 0.9], 16° from pointing at a bonded neighbour", "r²SCAN": 13.7}, {"member": "random direction 4, along [−1 −0.52 −0.09], 43° from pointing at a bonded neighbour", "r²SCAN": 34.2}, {"member": "random direction 5, along [−1 −0.32 −0.49], 54° from pointing at a bonded neighbour", "r²SCAN": 15.0}, {"member": "random direction 6, along [−0.04 −0.73 1], 35° from pointing at a bonded neighbour", "r²SCAN": 26.0}, {"member": "random direction 7, along [−0.49 −1 −0.87], 56° from pointing at a bonded neighbour", "r²SCAN": 18.0}, {"member": "random direction 8, along [0.72 1 0.27], 24° from pointing at a bonded neighbour", "r²SCAN": 19.7}, {"member": "random direction 9, along [1 0.31 −0.38], 56° from pointing at a bonded neighbour", "r²SCAN": 16.4}, {"member": "random direction 10, along [1 0.47 0.85], 16° from pointing at a bonded neighbour", "r²SCAN": 13.7}, {"member": "random direction 11, along [0.29 0 −1], 44° from pointing at a bonded neighbour", "note": "At 24.8 eV the interstitial went so far that it ends nearer a periodic image of its vacancy than the vacancy itself.", "r²SCAN": 23.7}, {"member": "random direction 12, along [0.84 −0.49 −1], 15° from pointing at a bonded neighbour", "r²SCAN": 13.7}, {"member": "random direction 13, along [0.33 0.32 1], 30° from pointing at a bonded neighbour", "r²SCAN": 23.7}, {"member": "random direction 14, along [0.03 −1 0.37], 43° from pointing at a bonded neighbour", "r²SCAN": 15.0}, {"member": "random direction 15, along [0.78 0.26 1], 25° from pointing at a bonded neighbour", "r²SCAN": 19.7}, {"member": "random direction 16, along [−0.6 1 −0.49], 18° from pointing at a bonded neighbour", "r²SCAN": 13.7}, {"member": "random direction 17, along [0.83 −0.98 −1], 5° from pointing at a bonded neighbour", "r²SCAN": 13.7}, {"member": "random direction 18, along [−1 0.03 0.54], 40° from pointing at a bonded neighbour", "note": "The damage at 24.8 eV lies in a narrow window, since the next stronger kick that was tried, 29.7 eV, left none.", "r²SCAN": 34.2}, {"member": "random direction 19, along [−0.33 −0.95 −1], 49° from pointing at a bonded neighbour", "r²SCAN": 11.4}, {"member": "random direction 20, along [1 0.28 0.54], 26° from pointing at a bonded neighbour", "r²SCAN": 19.7}, {"member": "random direction 21, along [−0.17 −0.23 1], 39° from pointing at a bonded neighbour", "r²SCAN": 19.7}, {"member": "random direction 22, along [0.77 −1 0.16], 43° from pointing at a bonded neighbour", "r²SCAN": 13.7}, {"member": "random direction 23, along [−0.46 −1 −0.53], 60° from pointing at a bonded neighbour", "r²SCAN": 12.5}, {"member": "random direction 24, along [1 −0.62 0.12], 43° from pointing at a bonded neighbour", "r²SCAN": 16.4}]}]}